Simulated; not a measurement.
{"formula": "SrPd7Sb2P2", "space_group": "C2/m", "property": "Bader charges", "method": {"name": "r²SCAN, with Bader's analysis of the density", "program": "our DFT code", "known_error": "In our tests on over 100 crystals, our DFT code's and VASP's mean charges of an element differed by 0.01 e in the median, and by about 0.3 e at most, in perchlorates, where our DFT code's match a calculation with all the electrons."}, "notes": ["Sites are numbered by element in the order of the structure's list, and are given only where an element's atoms differ by 0.05 e or more.", "A Bader charge is not an oxidation state: in a salt it's usually smaller, and in an alloy it also counts how the atoms share the space.", "Our own script averages the atoms' charges, and gives any maximum of the density on a bond between two like atoms of a non-metal or metalloid to those atoms.", "Electrons between the atoms, as in an electride, count as an atom's unless the density has a maximum there.", "The values leave out spin–orbit coupling."], "structure": {"cell": {"a": 5.982, "b": 5.924, "c": 12.833, "beta": 93.77}, "sites": [["Sr", "2a", 0, 0, 0], ["Pd", "2b", 0, 0.5, 0], ["Pd", "4i", 0.3686, 0, 0.5906], ["Pd", "8j", 0.1304, 0.244, 0.742], ["Sb", "4i", 0.156, 0, 0.4009], ["P", "4i", 0.4007, 0, 0.826]], "relaxed_in": "r²SCAN", "starting_structure": "a calculated one from the Alexandria database"}, "values": {"mean_charges_e": {"Sr": 1.46, "Pd": -0.27, "Sb": 0.46, "P": -0.23}, "charges_of_unlike_sites_e": {"Pd1": -0.7, "Pd2": -0.24, "Pd3": -0.19}, "mean_basin_volumes_Å3": {"Sr": 19.2, "Pd": 18.9, "Sb": 20.4, "P": 17.2}}, "ground_state": {"method": "r²SCAN", "program": "our DFT code", "energy_above_hull_meV_per_atom": 105, "magnetic_order": "none"}, "run_times": {"this_property": ["Our DFT code, r²SCAN single point with Bader charges (12 atoms, 400 k-points): 31 s on 16 vCPUs (Intel Xeon)."]}}